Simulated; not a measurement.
{"formula": "HoCoGe", "space_group": "Pnma", "property": "magnetic moments under pressure", "method": {"name": "r²SCAN, from cells of slightly less and more volume with the shape and atoms relaxed, at 0 K", "program": "our DFT code", "known_error": "In our tests of r²SCAN on three strongly magnetic metals, the net moment's fall with pressure was within 12% of the measured one in two of them, but three times too small in YFe₂, and in 29 crystals whose d ln m/d ln V was 1 or more, another meta-GGA found no magnetic order in half, and typically differed by a factor of two in the rest; none of those tests used our PAW files with 4f in the core."}, "notes": ["The remaining notes are on the crystal's structure and ground state.", "A real form can lie above another if it is made at high pressure or temperature. DFT can also misrank two forms, as r²SCAN puts rutile above anatase, and hcp Co above bcc.", "Ho is calculated as trivalent, with its 4f electrons held in the core, so their moment and levels are left out. Its PAW file is pslibrary's, regenerated with an added f projector that was set by agreement with VASP.", "r²SCAN puts the magnetic metals Cr, Fe and Co too low in energy beside many of their compounds, so one that has been made can seem unstable, most of all where that element is among its competing phases.", "A non-collinear magnetic order, of which none was calculated, may be lower.", "r²SCAN can give a metal moments that are too large, or that the real one lacks, and can choose the wrong order."], "caution": "The crystal's structure or ground state is in some doubt; see the notes after the results.", "structure": {"cell": {"a": 6.918, "b": 4.258, "c": 7.064}, "sites": [["Ho", "4c", 0.0178, 0.25, 0.2016], ["Co", "4c", 0.3416, 0.25, 0.9315], ["Ge", "4c", 0.2028, 0.25, 0.6021]], "relaxed_in": "r²SCAN", "starting_structure": "a calculated one from the Materials Project"}, "values": {"log_moment_slope_with_log_volume": 3.19, "hydrostatic_bulk_modulus_GPa": 86.2}, "ground_state": {"method": "r²SCAN", "program": "our DFT code", "energy_above_hull_meV_per_atom": 10, "magnetic_order_without_4f_moments": "antiferromagnetic"}, "notes_on_the_results": {"notes": ["With 2% less and more volume (steps of 0.02 in ln V), and the shape and atoms relaxed, in the same magnetic order, the pressure changes by +1.87 and −1.58 GPa, which is a bulk modulus of 86.2 GPa. Each 1% of volume changes a by 0.34%, b by 0.24% and c by 0.42%.", "The integral of the spin density's size, which is 0.53 μB per atom, changes by −6.26% when squeezed and by +6.49% when stretched, so d ln m/d ln V is 3.19.", "The remaining notes are on the crystal's structure and ground state.", "The crystal lies 10 meV per atom above another structure of this formula, one built by analogy with a form of CeCoGe, in space group P4/nmm."]}, "run_times": {"this_property": ["Our DFT code, r²SCAN relaxation in a fixed cell, 8 runs (12 atoms, 400 k-points, spin-polarised): from 46 s (2 steps) to 1.8 min (4 steps) on 16 vCPUs (AMD EPYC), summing to 9.2 min."]}}